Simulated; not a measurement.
{"formula": "Ba3Rh4Cu2", "space_group": "C2/m", "property": "electric field gradients and quadrupole couplings", "method": {"name": "r²SCAN", "program": "dft", "known_error": "In our tests on 74 crystals, none a known magnet or with a U, 83 quadrupole couplings lay typically 10% from the measured ones, but small ones can be far off, and in four salts with nearly degenerate d orbitals Fe's Mössbauer splittings were mostly 1.6 to 3 times too large."}, "notes": ["The gradients are for atoms at rest. Vzz is the tensor's principal value of largest size. A coupling is the size of eQVzz/h, for the isotope's tabulated quadrupole moment Q (Stone, IAEA, INDC(NDS)-0833, 2021). A site's number counts its element's sites in the structure's order.", "The gradients are those of the magnetic state, whose order, uneven filling of the orbitals or slight distortion can give a site a gradient or an asymmetry that the structure's symmetry forbids. Where it makes a site's atoms differ, the largest is given. An NQR line leaves out the hyperfine field of that order, which would split it."], "caution": "Some of these results are doubtful; see the notes after them.", "values": {"sites": {"Ba1": {"Vzz_1e21_V_per_m2": -16.9, "asymmetry": 0.23, "isotope": "137Ba", "quadrupole_coupling_size_MHz": 96.3, "highest_NQR_line_MHz": 48.5}, "Ba2": {"Vzz_1e21_V_per_m2": -13.3, "asymmetry": 0.65, "isotope": "137Ba", "quadrupole_coupling_size_MHz": 75.9, "highest_NQR_line_MHz": 40.5}, "Rh1": {"Vzz_1e21_V_per_m2": 3.79, "asymmetry": 0.87}, "Rh2": {"Vzz_1e21_V_per_m2": 5.03, "asymmetry": 0.82}, "Cu": {"Vzz_1e21_V_per_m2": 4.55, "asymmetry": 0.68, "Vzz_axis": "at 85° to its shortest bond (to Rh)", "isotope": "63Cu", "quadrupole_coupling_size_MHz": 24.2, "highest_NQR_line_MHz": 13.0}}}, "structure": {"cell": {"a": 11.217, "b": 4.479, "c": 8.643, "beta": 105.61}, "sites": [["Ba", "2a", 0, 0, 0], ["Ba", "4i", 0.3766, 0, 0.6249], ["Rh", "4i", 0.0842, 0, 0.6319], ["Rh", "4i", 0.237, 0, 0.9189], ["Cu", "4i", 0.3292, 0, 0.2258]], "relaxed_in": "r²SCAN", "starting_structure": "a calculated one from the Alexandria database"}, "ground_state": {"method": "r²SCAN", "program": "dft", "energy_above_hull_meV_per_atom": 8, "magnetic_order": "antiferromagnetic", "kind_of_order_is_decided_in_this_method": false}, "notes_on_the_results": {"notes": ["By Löwdin's projections, Cu's d orbitals hold 9.72 electrons, and dxy + dx²−y² − (dxz + dyz)/2 − dz² is −0.06, with z along the axis of Vzz. These counts move charge from anions to cations, so they compare only between sites with like neighbours, and to about 0.03 electron. A positive imbalance makes Vzz more positive, but uneven p orbitals, which aren't counted, often outweigh it.", "At Ba1, Ba2, Rh1 and Rh2, a coarser mesh of k-points may change the gradient by up to a quarter, or by 0.04 × 10²¹ V/m² where it is small.", "Where the asymmetry is near 1, Vzz's sign and axis say little.", "The remaining notes are on the crystal's structure and ground state.", "The magnetic order is undecided, since the lowest states are too close to rank with confidence. DFT often gives a metal weak moments that the real one lacks, so this one's may not be real.", "The ground state leaves out spin–orbit coupling, which is strong on Rh, and can change or remove the moments, and with them the order and any gap."]}, "run_times": {"this_property": ["r²SCAN single point with electric field gradients, 2 runs (18 atoms, spin-polarised): 59 s (225 k-points) and 2.1 min (480 k-points) on 16 vCPUs (AMD EPYC).", "r²SCAN single point (18 atoms, 240 k-points, spin-polarised): 94 s on 16 vCPUs (AMD EPYC).", "Together these used 74 vCPU-minutes."]}}